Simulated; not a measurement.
{"what": "The least recoil energy that knocks AlF off a surface, as in sputtering and in the ion step of plasma atomic layer etching", "surface": "bare α-Al₂O₃(0001), then modified (O replaced by 2 F: 7 in the cell, or 5.1 per nm²)", "kick": "It's given to the group AlF, led by its Al, with ligands that it shared with its neighbours, along the outward normal. All its atoms get the same velocity, whereas a real collision usually hits one. Of a recoil of the Al alone, only 59% would be the motion of the group as a whole, so its threshold could be quite different.", "series": "Other records change the material, its ending, the modifier, its coverage, the kicked atoms or the angle.", "method": "Born–Oppenheimer molecular dynamics in plane-wave PAW DFT, with r²SCAN in VASP, a cutoff of 400 eV and no dipole correction. It has Γ alone, Gaussian smearing of 0.08 eV, whose free energy it follows, and the PAW files Al, F and O.", "search": "The kicked atoms are given one common velocity, and the rest start still, at 0 K. Velocity Verlet moves them on VASP's forces, with no thermostat and a time step that keeps each move under about 0.1 Å. As bonds stretch, the electrons are solved again from spin-polarised starts, and a lower state is taken. A trial near the threshold then goes back to about where that state became the lower. The energy that it still gains is added to the outward motion of the kicked atoms and their ligands. A trial ends once the leading atom has turned back, or has come clear, with whatever it carries, by 2.5 Å more than the covalent radii's sum and at least 4 Å, or by 0.8 Å less once it's over the whole slab and pulled by under 0.2 eV/Å. One that does neither in 1.6 ps or 700 steps, or that nears the slab's next image, counts as not leaving. One that is clear counts as leaving if it has energy to spare. That is its kinetic energy along the normal, less the binding that remains and the numerical drift of the total energy, of which a hot molecule, or one with atoms that weren't kicked, is charged only its rise's share. The binding comes from the slab and the fragment calculated apart, each neutral and as it stands. Kicks are tried until one that takes it off and one that doesn't lie within 6%. That assumes that a stronger kick never does less, which can fail where the atom runs into others or can take them with it. Where that seemed likely, a weaker kick was tried too.", "limits": "This is one site and one direction, and counts only the first flight. What leaves is taken to be neutral, and the electrons stay in their lowest state that was found. Their total spin is free to change, which a real flight may be too quick for, and would then cost more. There are no vibrations, which would spread the threshold, and no spin–orbit coupling, which would lower it for a heavy open-shell atom. It isn't the ion energy at which sputtering begins, since an ion passes on only part of its energy, and that has to be turned outwards.", "check_against_measurements": "Three thresholds in r²SCAN were checked against electron-beam damage. A threshold's largest part is the energy to free an atom, which was checked by 24 elements' cohesive energies, without zero-point or spin–orbit terms. In r²SCAN those are a mean of 0.36 eV (6%) off, and the differences between elements 0.51 eV (25%), of which 94% have the right sign. The three thresholds meet the marks that were set beforehand, and those differences miss theirs, of 20%. Neither check has a surface of this sort, so it's unchecked.", "slab": "Al₅₆F₁₄O₇₇, over 137 Å². The slab was cut from the bulk crystal, with 4 Al–O₃–Al layers, of which the lowest is held. Its back is bare and relaxed. The modified layer is the lowest, in r²SCAN+rVV10 in our DFT code, of those that learned potentials proposed after 55,276 trial structures. A plasma leaves a layer that is less ordered, and often thicker. Its lattice is r²SCAN+rVV10's, from our DFT code. Its free atoms were relaxed in r²SCAN in VASP, to a largest force of 0.04 eV/Å.", "threshold_in_r²SCAN": {"eV": 15.5, "between_eV": [15.23, 16.07], "found": "where the spare energy vanishes, by interpolation", "the_Al_leaves_just_above_it_as": "AlF₂", "note": "After a kick of 15.23 eV, AlF₂ comes clear, but too slowly along the normal to get away. It then still has 0.8 eV of sideways motion, and wasn't followed further, so it might bounce off, and a kick under this threshold remove it in the end."}, "the_kicked_atoms": {"about": "In r²SCAN, before the kick. Bonds are judged by distance, up to 1.25 times the covalent radii's sum, but none is counted between a compound's cations, and only one for an H on a non-metal. Bader's charges scatter by about 0.1 e between like atoms.", "kicked_mass_Da": 46.0, "depth_of_the_Al_under_the_highest_atom_Å": 1.7, "bonds_to_the_rest_Å": {"Al–O": [1.76, 1.81], "Al–F": [1.87, 1.87], "F–Al": [1.88]}, "bonds_within_the_group_Å": {"Al–F": [1.82]}, "in_the_way": "Going straight, a kicked Al would pass 1.34 Å from F 142. They're 1.87 Å apart at rest, and their covalent radii sum to 1.78. That atom is carried off too.", "Bader_charges_e": {"the_kicked_Al": 2.52, "the_whole_group": 1.66, "mean_of_the_atoms_that_hold_it": {"Al": 2.52, "F": -0.89, "O": -1.65}}, "the_slab's_gap_on_these_k_points_eV": 5.56}, "frozen_removal_energy": {"about": "The energy to take the kicked atoms far away with every atom frozen, theirs and the slab's, as single points on the r²SCAN structure. The slab and the free atoms are each neutral, and each the lowest that a few starting spins led to. The other methods start from r²SCAN's electronic states, and only rVV10 has long-range dispersion. Nothing relaxes, so it's more than a desorption energy.", "eV": {"r²SCAN": 12.82, "r²SCAN+rVV10": 13.06, "PBEsol": 12.38, "RPBE": 10.75, "HSE06": 12.48}, "the_methods": "agree that it costs energy", "spread_eV": 2.31, "spread_%_of_r²SCAN's": 18.0, "moments_in_r²SCAN_μB": {"free AlF": 0, "the slab that is left": 0.0}}, "trials_in_r²SCAN": [{"kick_eV": 15.23, "outcome": "AlF₂ comes clear, but would fall back", "after_fs": 209, "steps_calculated": 90, "highest_rise_of_the_group's_centre_Å": 4.45, "kinetic_energy_along_the_normal_eV": 0.02, "binding_that_remains_eV": 0.03, "spare_eV": -0.14, "gained_by_changes_of_spin_state_eV": 0.02, "drift_of_the_total_energy_%_of_the_kick": 1.5}, {"kick_eV": 16.07, "outcome": "AlF₂ leaves", "after_fs": 164, "steps_calculated": 82, "highest_rise_of_the_group's_centre_Å": 5.16, "kinetic_energy_along_the_normal_eV": 0.58, "binding_that_remains_eV": 0.18, "spare_eV": 0.33, "gained_by_changes_of_spin_state_eV": 0.02, "drift_of_the_total_energy_%_of_the_kick": 0.7}, {"kick_eV": 17.01, "outcome": "AlF₂ leaves", "after_fs": 121, "steps_calculated": 73, "highest_rise_of_the_group's_centre_Å": 4.98, "kinetic_energy_along_the_normal_eV": 1.79, "binding_that_remains_eV": 0.2, "spare_eV": 1.45, "gained_by_changes_of_spin_state_eV": 0.01, "drift_of_the_total_energy_%_of_the_kick": 1.1}, {"kick_eV": 18.25, "outcome": "AlF₂ leaves", "after_fs": 109, "steps_calculated": 71, "highest_rise_of_the_group's_centre_Å": 5.09, "kinetic_energy_along_the_normal_eV": 2.57, "binding_that_remains_eV": 0.17, "spare_eV": 2.25, "gained_by_changes_of_spin_state_eV": 0.04, "drift_of_the_total_energy_%_of_the_kick": 1.0}], "the_slowest_flight_that_left": {"about": "In r²SCAN, after the kick of 16.07 eV. The rise, the kinetic energy and the pull are along the normal, for the centre of mass of the kicked atoms with any ligands that hung on them, less any that have broken away. Their moment is that within the PAW spheres, which hold only part of it.", "columns": ["fs", "rise_Å", "kinetic_energy_eV", "the_cell's_potential_energy_eV", "pull_back_eV_per_Å", "moment_μB"], "rows": [[6.69, 0.53, 13.28, 2.67, 9.6, 0.0], [14.1, 1.03, 8.44, 5.73, 8.18, 0.0], [24.62, 1.57, 4.96, 8.76, 4.97, 0.0], [35.84, 2.04, 3.63, 10.23, 1.33, 0.26], [49.77, 2.57, 3.2, 10.13, 0.69, 0.32], [63.32, 3.05, 2.98, 10.55, -0.18, 0.3], [76.22, 3.51, 2.91, 10.59, 1.19, 0.3], [92.31, 4.02, 1.93, 11.57, 2.3, 0.33], [114.27, 4.53, 0.7, 12.33, 2.53, 0.32], [153.56, 5.0, 0.78, 11.6, 1.3, 0.19]], "hardest_pull_eV_per_Å": 10.49, "at_a_rise_of_Å": 0.7, "as_AlF₂_comes_clear": {"angle_from_the_normal_deg": 47, "kinetic_energy_of_its_sideways_motion_eV": 0.65, "kinetic_energy_of_its_rotation_and_vibration_eV": 1.06, "kinetic_energy_of_the_slab_eV": 2.32, "largest_move_of_an_atom_of_the_slab_Å": 1.0}}, "tests_of_the_method": {"The frozen removal energy in r²SCAN on a shifted 2×2 mesh": {"eV": 12.83, "difference_eV": 0.01, "difference_%": 0.0}}, "structure": {"about": "In Å, with atoms counted from 0.", "cell": [[12.576, 0.0, 0.0], [-6.288, 10.891, 0.0], [0.0, 0.0, 23.1]], "symbols": ["Al", "Al", "Al", "Al", "Al", "Al", "Al", "O", "O", "O", "O", "O", "O", "O", "O", "O", "O", "O", "O", "O", "O", "O", "O", "O", "O", "O", "O", "O", "Al", "Al", "Al", "Al", "Al", "Al", "Al", "Al", "Al", "Al", "Al", "Al", "Al", "Al", "O", "O", "O", "O", "O", "O", "O", "O", "O", "O", "O", "O", "O", "O", "O", "O", "O", "O", "O", "O", "O", "Al", "Al", "Al", "Al", "Al", "Al", "Al", "Al", "Al", "Al", "Al", "Al", "Al", "Al", "O", "O", "O", "O", "O", "O", "O", "O", "O", "O", "O", "O", "O", "O", "O", "O", "O", "O", "O", "O", "O", "Al", "Al", "Al", "Al", "Al", "Al", "Al", "Al", "Al", "Al", "Al", "Al", "Al", "Al", "O", "O", "O", "O", "O", "O", "O", "O", "Al", "Al", "Al", "Al", "Al", "Al", "Al", "O", "O", "F", "O", "F", "O", "F", "O", "F", "F", "O", "F", "F", "F", "F", "F", "F", "F", "F", "F"], "positions": [[0.001, 0.0, 2.0], [-0.897, 4.668, 2.0], [-1.796, 9.335, 2.0], [3.594, 3.112, 2.0], [2.696, 7.78, 2.0], [8.085, 1.556, 2.0], [7.187, 6.224, 2.0], [-3.37, 9.925, 2.137], [2.019, 3.702, 2.137], [1.121, 8.369, 2.137], [6.511, 2.146, 2.137], [5.612, 6.814, 2.137], [11.002, 0.59, 2.137], [-2.472, 5.258, 2.137], [3.871, 1.453, 2.137], [2.972, 6.121, 2.137], [2.074, 10.788, 2.137], [7.464, 4.565, 2.137], [6.565, 9.233, 2.137], [-0.621, 3.009, 2.137], [-1.519, 7.677, 2.137], [1.299, 1.069, 2.137], [0.401, 5.737, 2.137], [-0.498, 10.404, 2.137], [4.892, 4.181, 2.137], [3.994, 8.848, 2.137], [9.383, 2.625, 2.137], [-4.091, 7.293, 2.137], [0.899, 2.594, 3.002], [0.001, 7.261, 3.002], [5.39, 1.038, 3.002], [4.492, 5.705, 3.002], [3.594, 10.373, 3.002], [8.984, 4.149, 3.002], [-4.49, 8.817, 3.002], [2.691, 0.52, 3.278], [1.798, 5.184, 3.269], [0.9, 9.854, 3.271], [6.289, 3.628, 3.268], [5.395, 8.304, 3.275], [10.782, 2.072, 3.279], [-2.694, 6.745, 3.272], [0.608, 4.042, 4.281], [-0.28, 8.716, 4.29], [5.109, 2.489, 4.288], [4.216, 7.162, 4.278], [9.6, 0.927, 4.285], [8.696, 5.594, 4.275], [-4.778, 10.271, 4.285], [-0.216, 1.623, 4.285], [-1.116, 6.291, 4.266], [4.277, 0.066, 4.286], [3.381, 4.736, 4.271], [2.483, 9.398, 4.281], [7.867, 3.168, 4.287], [6.971, 7.854, 4.271], [2.303, 2.112, 4.278], [1.403, 6.793, 4.279], [6.79, 0.546, 4.273], [5.899, 5.233, 4.273], [4.992, 9.895, 4.296], [10.379, 3.662, 4.281], [-3.094, 8.343, 4.271], [0.002, 0.003, 5.188], [-0.909, 4.668, 5.154], [-1.817, 9.326, 5.16], [3.588, 3.113, 5.166], [2.705, 7.792, 5.138], [8.094, 1.532, 5.149], [7.197, 6.246, 5.125], [0.877, 2.577, 5.605], [-0.012, 7.275, 5.585], [5.374, 1.014, 5.598], [4.53, 5.728, 5.584], [3.624, 10.376, 5.632], [8.989, 4.129, 5.603], [-4.494, 8.849, 5.631], [-0.621, 3.233, 6.513], [-1.522, 7.901, 6.451], [3.912, 1.689, 6.503], [2.984, 6.324, 6.423], [8.361, 0.061, 6.472], [7.433, 4.771, 6.463], [6.567, 9.454, 6.494], [1.123, 0.965, 6.466], [0.21, 5.638, 6.414], [-0.695, 10.293, 6.475], [4.703, 4.105, 6.447], [3.807, 8.724, 6.502], [9.185, 2.506, 6.494], [8.326, 7.202, 6.439], [-3.176, 9.834, 6.478], [2.215, 3.584, 6.437], [1.333, 8.248, 6.509], [6.714, 1.969, 6.44], [5.825, 6.729, 6.464], [11.2, 0.507, 6.491], [-2.292, 5.148, 6.438], [2.701, 0.557, 7.426], [1.789, 5.167, 7.185], [0.84, 9.831, 7.351], [6.281, 3.535, 7.206], [5.388, 8.33, 7.5], [10.784, 2.074, 7.554], [-2.682, 6.726, 7.425], [-0.005, 0.007, 7.772], [-0.955, 4.666, 7.74], [-1.782, 9.341, 7.741], [3.661, 3.099, 7.817], [2.781, 7.694, 7.71], [8.127, 1.519, 7.731], [7.258, 6.315, 7.656], [2.482, 2.01, 8.599], [1.571, 6.64, 8.582], [0.661, 4.302, 8.576], [5.236, 2.984, 8.628], [9.604, 1.078, 8.627], [8.695, 5.809, 8.552], [7.63, 3.09, 8.591], [-0.324, 1.571, 8.681], [0.97, 2.615, 9.15], [-0.03, 7.24, 9.114], [6.343, 3.243, 10.0], [4.402, 5.705, 9.452], [3.734, 10.447, 9.354], [8.928, 4.209, 9.158], [-4.58, 16.101, 9.845], [3.132, 4.683, 8.663], [4.25, 7.264, 8.647], [1.549, -0.367, 8.545], [10.481, 3.603, 8.666], [-2.254, 10.819, 8.562], [-1.288, 6.23, 8.547], [7.942, 4.201, 10.64], [-1.131, -1.1, 8.62], [-2.871, 8.215, 8.546], [2.427, 9.295, 8.655], [-0.228, 8.884, 8.612], [6.342, 2.067, 11.151], [6.036, 5.361, 8.607], [6.791, 7.762, 8.548], [0.405, 6.278, 10.618], [-3.208, 16.802, 10.752], [3.513, 10.26, 10.975], [5.273, 4.647, 10.645], [7.048, 0.352, 8.536], [-4.841, 14.457, 10.668]], "held_atoms": [0, 1, 2, 3, 4, 5, 6, 7, 8, 9, 10, 11, 12, 13, 14, 15, 16, 17, 18, 19, 20, 21, 22, 23, 24, 25, 26, 27, 28, 29, 30, 31, 32, 33, 34], "kicked_atoms": [123, 144], "direction_of_the_kick": [0, 0, 1], "moves_of_over_0.2_Å_by_the_end_of_the_trial_at_16.07_eV": {"Al 122": [0.04, 0.17, -0.2], "Al 123": [-1.3, 0.45, 5.11], "Al 125": [0.2, -0.1, 0.06], "O 130": [0.2, -0.04, 0.06], "F 133": [0.55, -0.32, 0.12], "F 138": [-0.29, 0.94, 0.21], "F 139": [0.31, -0.27, 0.45], "F 141": [0.31, 0.09, 0.14], "F 142": [0.45, -0.38, 2.14], "F 144": [-2.56, 2.41, 5.24]}}, "run_times": ["r²SCAN relaxation in VASP (147 atoms): 587 s on 32 vCPUs (AMD EPYC).", "single point in VASP (r²SCAN), 8 runs (144 to 147 atoms): 109 to 1,596 s each on 32 vCPUs (AMD EPYC, Intel Xeon).", "single points of a free atom or molecule in VASP, in several spin states (r²SCAN), 5 runs (2 to 3 atoms): 42 to 114 s each on 16 vCPUs (AMD EPYC, Intel Xeon).", "a leg of a r²SCAN trajectory in VASP, 12 runs (147 atoms): 668 to 4,908 s each on 32 vCPUs (AMD EPYC, Intel Xeon).", "single points in VASP (r²SCAN, r²SCAN+rVV10, PBEsol, RPBE), 2 runs (145 to 147 atoms): 222 to 468 s each on 32 vCPUs (AMD EPYC).", "single points of a free atom or molecule in VASP, in several spin states (r²SCAN, r²SCAN+rVV10, PBEsol, RPBE) (2 atoms): 53 s on 16 vCPUs (AMD EPYC).", "r²SCAN single point in VASP, with Bader's charges by critic2 (147 atoms): 147 s on 32 vCPUs (AMD EPYC).", "single points in VASP (r²SCAN, HSE06), 2 runs (145 to 147 atoms): 831 to 2,547 s each on 32 vCPUs (AMD EPYC).", "single points of a free atom or molecule in VASP, in several spin states (r²SCAN, HSE06) (2 atoms): 78 s on 16 vCPUs (AMD EPYC)."]}